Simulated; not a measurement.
{"formula": "NaBaPO4", "space_group": "P3m1", "property": "orbital make-up of the electronic states", "method": {"name": "r²SCAN, with Löwdin's projections of the states", "program": "our DFT code", "known_error": "In our tests on 61 crystals, our DFT code and VASP agreed within 0.05 eV on a centre and 1 point on a share nine times in ten, but another choice of orbitals often changes a share by 10 to 60% of itself, and typically moves a centre by 0.1 eV, or by 0.3 for an early metal's d and 0.7 for a metal's p."}, "notes": ["Our DFT code projects the states on free atoms' orbitals, made orthogonal by Löwdin's method, and our own script averages over energy, so counts and shares are approximate.", "A shell's centre is the mean energy of the middle 80% of its filled states, over all its element's atoms, and its marks are the means around their 10% and 90% points. Its count includes its share of the bonds, so a formally empty shell has one too.", "What a shell has below the lowest energy that is counted, as in the 2s bands of N, O and F, is left out, so its count can be short.", "Energies are from the valence-band top, and states are counted down to −12 eV, or −17 for Ba 5p. A shell may have gaps between its marks, so its centre is a mean and needn't be a level. Weight in a distant band can pull a mark far out, and the centre too.", "The shares of the highest filled and the lowest empty state are means over any states that are degenerate with them. Those within 0.3 eV can differ, since a flatter band nearby can outweigh that state.", "The empty d shell of Ba is projected on for the shares, and not for the counts.", "The d shell of Ba is wide enough to take in part of the neighbours' states, so its weight in the filled states can be too high.", "These states are calculated without spin–orbit coupling, which would split Ba 5p.", "The remaining notes are on the crystal's structure and ground state.", "The gap in r²SCAN is typically 20 to 30% too narrow, by our tests."], "caution": "Some of these results are doubtful; see the notes after them.", "structure": {"cell": {"a": 5.598, "c": 7.278}, "sites": [["Na", "1a", 0, 0, 0], ["Na", "1b", "1/3", "2/3", 0.1913], ["Ba", "1a", 0, 0, 0.4826], ["Ba", "1c", "2/3", "1/3", 0.8419], ["P", "1b", "1/3", "2/3", 0.7089], ["P", "1c", "2/3", "1/3", 0.2739], ["O", "1b", "1/3", "2/3", 0.4994], ["O", "1c", "2/3", "1/3", 0.4844], ["O", "3d", 0.1838, 0.8162, 0.7853], ["O", "3d", 0.8153, 0.1847, 0.1958]], "relaxed_in": "r²SCAN", "starting_structure": "a calculated one from the Materials Project"}, "values": {"filled_shells": {"Ba 5p": {"electrons_per_atom": 5.9, "centre_eV": -10.41, "lower_mark_eV": -10.7, "upper_mark_eV": -9.1}, "P 3p": {"electrons_per_atom": 1.1, "centre_eV": -4.64, "lower_mark_eV": -5.1, "upper_mark_eV": -3.2}, "O 2p": {"electrons_per_atom": 5.2, "centre_eV": -2.36, "lower_mark_eV": -5.4, "upper_mark_eV": -0.4}}, "shares_within_0.3_eV_of_the_valence_band_top_percent": {"O 2p": 98, "Ba 5d": 1, "the rest": 1}, "shares_within_0.3_eV_of_the_conduction_band_bottom_percent": {"Ba 5d": 6, "O 2p": 2, "P 3p": 1, "the rest": 92}, "shares_of_the_highest_filled_state_percent": {"O 2p": 99, "the rest": 1}, "shares_of_the_lowest_empty_state_percent": {"Ba 5d": 5, "the rest": 94}}, "ground_state": {"method": "r²SCAN", "program": "our DFT code", "energy_above_hull_meV_per_atom": 0, "magnetic_order": "none"}, "notes_on_the_results": {"notes": ["The highest energy at which Ba 5p holds most of the states is −10.17 eV, and the next band begins 2.70 eV above that.", "The rest of the states lies in shells that aren't named, such as most elements' outer s, or in no orbital, as between the atoms. At the conduction-band bottom it is so large that the named shells are a poor description. Most metals' empty p shells aren't projected on, so their neighbours' counts and shares take in part of that weight.", "The remaining notes are on the crystal's structure and ground state.", "Learned potentials relaxed some other structures of this formula and put them higher, and DFT didn't calculate them, so one may still be lower."]}, "run_times": {"this_property": ["Our DFT code, r²SCAN single point with density of states, 2 runs (14 atoms, 100 k-points, 1,152-point k-mesh for the density of states): 32 to 43 s each on 16 vCPUs (Intel Xeon).", "Of these, the runs added for the analysis of the shells (methods run: r²SCAN) used 11 vCPU-minutes.", "Of these, the runs added for the analysis of the band edges (methods run: r²SCAN) used 8.5 vCPU-minutes.", "A calculation may also rest on runs that weren't added for it."]}}